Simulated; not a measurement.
{"formula": "CsAgGa2Br8", "space_group": "P-3", "property": "refractive index and optical absorption", "method": {"name": "r²SCAN+rVV10 by independent particles, moved to HSE06's gap, without excitons, local fields, phonons or spin–orbit coupling", "program": "dft", "known_error": "In our tests on 54 crystals with direct gaps over 1.2 eV, it missed the refractive index measured below the gap by 3% on average, while Abbe numbers were about a quarter too high, and absorption near the edge was often only half the measured."}, "notes": ["The onsets share the error of HSE06's gap. In our tests on 80 compounds of Cu or Ag, HSE06 missed the measured gap by 0.35 eV on average, and was usually too narrow.", "The remaining notes are on the crystal's structure and ground state.", "r²SCAN+rVV10 puts Cu's and Ag's filled d levels too high, so such a compound's gap is typically 1 to 2 eV too narrow, and can close."], "structure": {"cell": {"a": 6.722, "c": 9.651}, "sites": [["Cs", "1a", 0, 0, 0], ["Ag", "1b", 0, 0, 0.5], ["Ga", "2d", "1/3", "2/3", 0.2506], ["Br", "2d", "1/3", "2/3", 0.0085], ["Br", "6g", -0.0035, 0.3395, 0.3251]], "relaxed_in": "r²SCAN+rVV10", "starting_structure": "a calculated one from the Alexandria database"}, "values": {"refractive_index_at_long_wavelengths": 1.88, "electronic_permittivity": 3.55, "refractive_index_at_589_nm": 1.93, "refractive_index_at_589_nm_by_polarisation": {"across c": 1.93, "along c": 1.92}, "birefringence_at_long_wavelengths": 0.013, "birefringence_at_589_nm": 0.014, "abbe_number": 27, "onset_of_direct_absorption_at_1_per_μm_eV": 4.34, "onset_above_band_gap_eV": 0.57, "onset_of_direct_absorption_at_10_per_μm_eV": 4.67, "direct_absorption_at_589_nm_per_μm": 0, "efficiency_of_an_ideal_solar_cell_0.5_μm_thick_by_direct_absorption_percent": 0.0}, "ground_state": {"method": "r²SCAN+rVV10", "program": "dft", "energy_above_hull_meV_per_atom": 0, "magnetic_order": "none"}, "notes_on_the_results": {"notes": ["Every transition is moved up by 0.86 eV, which makes the least direct gap 3.85 eV, as in HSE06. The band gap in HSE06 is 3.77 eV, and without phonons nothing is absorbed between the two.", "The transition across r²SCAN+rVV10's least direct gap, at Γ, is forbidden or nearly so: its Kane energy 2|p|²/m is under 0.01 eV. The first transition at that point whose mean Kane energy is 1 eV or more lies 0.71 eV higher.", "Direct absorption that is under 1 per μm, but can still matter in a thick piece, begins at the least direct gap of 3.85 eV.", "The polarisations' onsets lie close together: their spread, from where one reaches 1 per μm to where all do, is 0.08 eV.", "Up to 11 eV, the mean ε₂, smoothed by 0.1 eV, has peaks of 2.2 at 4.9 eV and 5.8 at 8.5 eV."]}, "run_times": {"this_property": ["HSE06 single point (12 atoms, 24 k-points): 18 s on 16 vCPUs (Intel Xeon).", "r²SCAN+rVV10 single point with independent-particle optics (12 atoms, 48 k-points, 121 bands, k·p interpolation between the k-points): 92 s on 4 vCPUs (Intel Xeon).", "r²SCAN+rVV10 single point with independent-particle optics (12 atoms, 48 k-points, 1 k-point for the optics, 28 empty bands): 52 s on 4 vCPUs (Intel Xeon).", "Together these used 14 vCPU-minutes."]}}